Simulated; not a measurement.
{"title": "The binding of Mg–C pairs in Cu", "host": {"structure": "face-centred cubic", "space_group": "Fm-3m (225)", "sites_in_the_supercell": 108, "its_shortest_side_Å": 10.7}, "method": "Plane-wave PAW DFT in VASP 6.6.1, at 0 K and with no zero-point energy, in one periodic supercell of the ideal crystal. The learned potential PET-MAD proposed starts, and r²SCAN relaxed them. PBEsol and RPBE are single points on those structures, scaled to each one's own volume, and might themselves prefer others. All three share r²SCAN's corrections for a denser k-mesh and for elastic images. Relaxations were at a fixed lattice, at 420 eV on a 2×2×2 shifted mesh. The pairs' began shaken, and any symmetry that they nearly ended with was then made exact. The guests' values are from final single points at 500 eV, on a 4×4×4 shifted mesh, with Gaussian smearing of 0.2 eV extrapolated to none. The denser mesh is 6×6×6 shifted, with r²SCAN's density held, so VASP warns of its stress and forces, which aren't used. The potential relaxed 33 placings of the pair, and r²SCAN 3 of those: the nearest few, and the potential's lowest. So a lower form, or a bound one further apart, can have been missed. Sites are compared without the correction for images, with a replaced atom going to the bulk. No run with a guest had spin.", "definitions": "A binding energy is the total energy of the two lone guests' cells, less that of the pair's cell and the perfect one, so it's positive where they attract. It's corrected for each cell's elastic energy with its periodic images, by point dipoles in an anisotropic continuum, from r²SCAN's stresses and stiffness in all three methods. Each guest is on the site that r²SCAN found lowest for it alone, of those listed as tried, and may shift in a pair. Only the lowest place of each sort is given, and another, such as a second kind of void, can lie within 0.03 eV. The host lacks only the atoms that the guests replace. No further vacancy, antisite or third guest takes part, and nothing precipitates, though any of those may lie far lower. Spins are collinear, with no spin–orbit coupling. A relaxation volume is that by which the free crystal would swell, and a moment is that in the atom's own sphere. A guest's neighbours are the host's atoms up to 0.35 Å beyond its nearest. A lone guest's offset of under 0.1 Å from its site may only be left from a shaken start.", "lab_check": "Pairs of a substitutional and an interstitial guest missed our mark against measurements. For O with Ti, V and Ta in Nb, r²SCAN binds too weakly by 0.19, 0.14 and 0.24 eV (27, 25 and 80%), so its mean error is 37% of their mean binding, where the mark was 30%. The signs and the order are right. Those measurements (Lauf and Altstetter, Acta Metall. 27, 1979) rest on a model of trapping in alloys of a few per cent. No other host, and no interstitial but O, was checked.", "known_errors": "The cell's size is probably the largest error. Going from 108 to 256 atoms moved r²SCAN's binding energy of the closest pair by 0.004 eV (2%) for Al–Al in Cu and 0.005 (10%) for Cu–Cu in Al, but by 0.08 (48%) for Ti–O in Al, whose greatest fell by 0.06 (60%). So one of under about 0.1 eV may be the cell's, even where the methods agree. Relaxing at the coarser settings can leave 0.02 eV, which is 20% of a weak binding of 0.1 eV. In five cases, denser meshes moved r²SCAN's by up to 0.024 eV (at most 14% of a case's largest), and the other two methods', with the shared correction, by up to 0.04 (at most 42%). In two, a higher cutoff with harder datasets moved them by up to 0.008 eV (5%). Those tests moved a lone guest's relaxation volume by up to 1.3 Å³ (20%). A harder search with the same potential, from another seed, found no lower pair in 6 of 6 cases. All these tests were in Al or Cu, but for one of the self-consistent mesh in Mo. Halving the smearing moves a binding energy by 0.005 eV on average (5% of a weak one), and by up to 0.025. No second code has repeated these values.", "host's_volume_per_atom_Å³": {"r²SCAN": 11.39, "PBEsol": 11.31, "RPBE": 12.41}, "lone_guests_in_r²SCAN": {"Mg": {"site": "in place of Cu", "neighbours_Å": "12 Cu at 2.58", "off_its_site_Å": 0.0, "Bader_charge": 1.53, "principal_elastic_dipoles_eV": [5.0, 5.0, 5.0]}, "C": {"site": "between the sites", "other_sites_tried_eV_above_it": {"off-centre in a vacancy of Cu": 0.98}, "neighbours_Å": "6 Cu at 1.91", "Bader_charge": -0.93, "relaxation_volume_Å³": 9.6, "principal_elastic_dipoles_eV": [9.8, 9.8, 9.8]}}, "pairs": [{"distance_Å": 2.12, "binding_energy_eV": {"r²SCAN": -0.031, "PBEsol": -0.086, "RPBE": -0.023}, "of_which_the_corrections_eV": {"for_images": 0.024, "to_the_densest_mesh": 0.025}, "r²SCAN": {"shared_neighbours": 4, "host's_largest_move_Å": 0.25, "Mg": {"neighbours_Å": "4 Cu at 2.52, 4 Cu at 2.61, 4 Cu at 2.72", "off_its_site_Å": 0.15, "Bader_charge": 1.55}, "C": {"neighbours_Å": "1 Cu at 1.85, 4 Cu at 1.91", "Bader_charge": -1.09}}}, {"distance_Å": 3.03, "binding_energy_eV": {"r²SCAN": 0.139, "PBEsol": 0.143, "RPBE": 0.117}, "of_which_the_corrections_eV": {"for_images": 0.022, "to_the_densest_mesh": 0.016}, "r²SCAN": {"shared_neighbours": 3, "host's_largest_move_Å": 0.17, "Mg": {"neighbours_Å": "3 Cu at 2.58, 6 Cu at 2.59, 3 Cu at 2.61", "off_its_site_Å": 0.01, "Bader_charge": 1.54}, "C": {"neighbours_Å": "3 Cu at 1.91, 3 Cu at 1.93", "Bader_charge": -0.96}}}, {"distance_Å": 4.04, "binding_energy_eV": {"r²SCAN": 0.01, "PBEsol": 0.007, "RPBE": 0.014}, "of_which_the_corrections_eV": {"for_images": 0.021, "to_the_densest_mesh": 0.016}, "r²SCAN": {"shared_neighbours": 1, "host's_largest_move_Å": 0.13, "Mg": {"neighbours_Å": "1 Cu at 2.54, 1 Cu at 2.55, 4 Cu at 2.57, 1 Cu at 2.58, 3 Cu at 2.59, 2 Cu at 2.61", "off_its_site_Å": 0.04, "Bader_charge": 1.53}, "C": {"neighbours_Å": "1 Cu at 1.90, 5 Cu at 1.91", "Bader_charge": -0.94}}}], "greatest_binding_energy_of_these_eV": {"r²SCAN": 0.139, "PBEsol": 0.143, "RPBE": 0.117}, "the_methods'_agreement": {"the_closest_form": "repels in r²SCAN, PBEsol and RPBE", "each_method's_lowest_form": "attracts in r²SCAN, PBEsol and RPBE", "methods_that_prefer_another_form_than_r²SCAN's_by_over_0.02_eV": "none"}, "pairing_constant": {"about": "The number of pairs over the product of the lone guests' numbers, all three counted per host atom, in a dilute solution at equilibrium. It's summed over the listed forms that bind, each by its number of orientations, and has no vibrational or magnetic entropy, so it's good only to an order of magnitude at best. It's less sure where a lone guest rattles on its site, as F does in Cu, whose 24 orientations could as well count as one. The guests may not move fast enough to reach it.", "log10_at_100_°C": {"r²SCAN": 2.8, "PBEsol": 2.9, "RPBE": 2.5}, "log10_at_400_°C": {"r²SCAN": 2.1, "PBEsol": 2.1, "RPBE": 2.0}}, "atoms_near_r²SCAN's_lowest_pair_Å": "Mg 0.00 0.00 0.00; C 1.75 -1.75 1.75; Cu 1.84 0.15 1.84; Cu 1.84 -1.84 -0.15; Cu -0.15 -1.84 1.84; Cu 1.79 -3.68 1.79; Cu 1.79 -1.79 3.68; Cu 3.68 -1.79 1.79; Cu -1.83 1.83 -0.01; Cu -1.83 0.01 -1.83; Cu -0.01 1.83 -1.83; Cu 1.82 1.85 -0.02; Cu -1.85 0.02 1.82; Cu -0.02 1.85 1.82; Cu 1.82 0.02 -1.85; Cu -1.85 -1.82 -0.02; Cu -0.02 -1.82 -1.85; Cu -0.03 0.03 3.58; Cu 3.58 0.03 -0.03; Cu -0.03 -3.58 -0.03; Cu 3.61 0.03 3.61; Cu -0.03 -3.61 3.61; Cu 3.61 -3.61 -0.03; Cu 3.59 -3.59 3.59", "doubts": ["Some of these results are doubtful; see the notes after them."], "notes_on_the_results": {"doubts": ["At 2.12 Å, the correction to the densest mesh is over half the size of r²SCAN's binding energy, and a denser one could change it again. The methods share that correction, so their agreement doesn't test it."]}, "run_times": ["a reference's energy against its size, by r²SCAN in VASP (1 atoms): 138 s on 32 vCPUs (AMD EPYC).", "a reference's energy against its size, by PBEsol in VASP (1 atoms): 50 s on 32 vCPUs (AMD EPYC).", "a reference's energy against its size, by RPBE in VASP (1 atoms): 55 s on 32 vCPUs (AMD EPYC).", "a relaxation by r²SCAN at the quick settings, in VASP, 9 runs (108 to 109 atoms): 539 to 1,959 s each on 32 vCPUs (AMD EPYC, Intel Xeon).", "the strained host, for its stiffness, by r²SCAN in VASP, 6 runs (1 atoms): 391 to 592 s each on 32 vCPUs (AMD EPYC).", "tests of the perfect cell for a distortion and a moment, by r²SCAN in VASP (108 atoms): 4,659 s on 32 vCPUs (AMD EPYC).", "a single point by r²SCAN at the final settings, and on a denser mesh with its density held, in VASP, 7 runs (108 to 109 atoms): 1,331 to 5,912 s each on 32 vCPUs (AMD EPYC, Intel Xeon).", "a search with the learned potential PET-MAD, 6 runs: 28 to 192 s each on 8 vCPUs (AMD EPYC, Intel Xeon).", "a single point by PBEsol at the final settings, in VASP, 6 runs (108 to 109 atoms): 366 to 1,885 s each on 32 vCPUs (AMD EPYC, Intel Xeon).", "a single point by RPBE at the final settings, in VASP, 6 runs (108 to 109 atoms): 449 to 2,916 s each on 32 vCPUs (AMD EPYC, Intel Xeon)."]}